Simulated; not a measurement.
{"formula": "CuAl5S8", "space_group": "F-43m", "property": "surface energy and band edges", "of": {"face": "(1 1 0)", "termination": "S (out of AlS2), with AlS (out of AlS2) at 0.21 Å and CuAl3S4 at 1.88 Å beneath it as cut"}, "method": {"name": "r²SCAN on a slab, with HSE06 for the band edges that are marked so", "program": "dft", "known_error": "In our tests on ten faces, ionisation energies were on average 0.4 eV off in HSE06 and 0.8 in r²SCAN, and up to 1.1 and 1.7 too low (MgO), and seven faces' affinities 0.3 and 0.4 eV off on average, and up to 0.9 and 1.2; the surface energy is untested."}, "notes": ["The cut isn't flat, but goes round some atoms.", "The cut breaks 11.4 Al–S (2.48 Å) and 2.9 Cu–S (2.27 Å) bonds per nm², for the two new faces together.", "The slab is bare and stoichiometric. A learned potential (PET-OMat) chose its cut and starting positions, from which r²SCAN relaxed it, with its middle held. A reconstruction may have been missed.", "The remaining notes are on the crystal's structure and ground state.", "r²SCAN puts Cu's and Ag's filled d levels too high, so such a compound's gap is typically 0.6 to 1.1 eV too narrow, and can close."], "values": {"surface_energy_J_per_m2": 0.66, "ionisation_energy_eV": 5.81, "electron_affinity_eV": 4.03, "ionisation_energy_hse06_eV": 6.43, "electron_affinity_hse06_eV": 3.94, "gap_at_face_eV": 1.78, "tensile_surface_stress_averaged_over_directions_N_per_m": 0.2, "outer_atoms_move_out_from_slab_middle_A": {"S": 0.03}}, "structure": {"cell": {"a": 9.956}, "sites": [["Cu", "4a", 0, 0, 0], ["Al", "4c", 0.25, 0.25, 0.25], ["Al", "16e", 0.6317, 0.6317, 0.6317], ["S", "16e", 0.3832, 0.3832, 0.3832], ["S", "16e", 0.8683, 0.8683, 0.8683]], "relaxed_in": "r²SCAN", "starting_structure": "a calculated one from the Materials Project", "slab": {"atoms": 70, "thickness_A": 17.6, "surface_cell": {"a": 7.04, "b": 9.96, "gamma": 90.0}}}, "ground_state": {"method": "r²SCAN", "program": "dft", "energy_above_hull_meV_per_atom": 0, "magnetic_order": "none"}, "run_times": {"this_property": ["The learned potential PET-OMat, first guess at the structure, which DFT may not use (14 atoms): 23 s on 4 vCPUs (AMD EPYC).", "The learned potential PET-OMat, screening and relaxations of candidate slabs, 4 runs (at most 128 atoms): from 57 s (1 face) to 6.2 min (8 faces) on 16 vCPUs, summing to 11 min.", "r²SCAN single point, 20 runs: from 12 s (42 atoms, 9 k-points, cell with vacuum) to 6.9 min (112 atoms, 30 k-points, cell with vacuum) on 16 vCPUs, summing to 42 min.", "r²SCAN single point, 10 runs: from 14 s (14 atoms, 45 k-points) to 6.3 min (14 atoms, 900 k-points) on 4 vCPUs (Intel Xeon), summing to 16 min.", "r²SCAN single point (84 atoms, 6 k-points, cell with vacuum): 4 s on one H100 GPU.", "r²SCAN relaxation in a fixed cell, 5 runs (cell with vacuum): from 39 s (70 atoms, 6 k-points, 5 steps) to 3.9 min (112 atoms, 4 k-points, 8 steps) on 16 vCPUs, summing to 9.9 min.", "r²SCAN relaxation in a fixed cell (42 atoms, 6 k-points, cell with vacuum, 6 steps): 54 s on 4 vCPUs (Intel Xeon 6975P-C).", "r²SCAN single point with band energies, 3 runs (bands at 14 k-points, cell with vacuum): from 66 s (70 atoms, 9 k-points) to 6.7 min (112 atoms, 9 k-points) on 16 vCPUs (Intel Xeon), summing to 12 min.", "r²SCAN single point with band energies, 2 runs (14 atoms, bands at 1 k-point): 6 s (3×3×3 k-mesh) and 10 s (4×4×4 k-mesh) on 4 vCPUs (Intel Xeon).", "HSE06 single point with band energies (14 atoms, 4×4×4 k-mesh, bands at 1 k-point): 21 s on 16 vCPUs (AMD EPYC).", "HSE06 single point, 3 runs (cell with vacuum): from 45 s (42 atoms, 4 k-points) to 4.2 min (70 atoms, 4 k-points) on 16 vCPUs (Intel Xeon), summing to 6.8 min.", "Together these used 23 vCPU-hours and 4 s of an H100.", "These runs were for 7 cuts of its faces together."]}}